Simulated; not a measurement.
{"series": "Knocking Ti, kicked with all its shared ligands, off bare TiN(100), along the normal, after a modification (6 in the cell, or 8.4 per nm²)", "what_changes": "the modifier, and with it the site", "about": "These values are gathered from the members' own records, and the series may have further members that aren't given here. A pair of members is compared in the methods that have both. The methods disagree on it if two put it in opposite orders, each by more than any stated margin, and it's otherwise too close to tell if one is within that margin. Signs are counted likewise. A percentage is null where the mean size is within the margin. Agreement between methods doesn't show that they're right.", "quantities": [{"quantity": "the least kick that takes it off, in eV", "methods_and_checks": ["Molecular dynamics in r²SCAN in VASP, on few k-points, with each threshold found to within 3%. Where surfaces are compared, each has one site, chosen for its few bonds to the host, and beside a foreign atom if any is. It needn't be the easiest site. A group's atoms all get the same velocity, and the threshold for a recoil of just one of them could be quite different. A sample was searched again in other functionals. Three thresholds in r²SCAN were checked against electron-beam damage. A threshold's largest part is the energy to free an atom, which was checked by 24 elements' cohesive energies, without zero-point or spin–orbit terms. In r²SCAN those are a mean of 0.36 eV (6%) off, and the differences between elements 0.51 eV (25%), of which 94% have the right sign. The three thresholds meet the marks that were set beforehand, and those differences miss theirs, of 20%. Neither check has a surface of this sort, so it's unchecked."], "members": [{"member": "N replaced by 2 O: TiO₃ from atom 50, with 5 bonds to O and Ti", "r²SCAN": 28.0}, {"member": "N replaced by O: TiO₃ from atom 40, with 14 bonds to N and Ti", "note": "TiO₂ leaves.", "r²SCAN": 22.8}, {"member": "added O: TiO₄ from atom 51, with 5 bonds to N and Ti", "r²SCAN": 28.9}]}, {"quantity": "the frozen removal energy, in eV", "methods_and_checks": ["In VASP, on few k-points. The energy to take the kicked atoms far away with every atom frozen, theirs and the slab's, as single points on the r²SCAN structure. The slab and the free atoms are each neutral, and each the lowest that a few starting spins led to. The other methods start from r²SCAN's electronic states, and only rVV10 has long-range dispersion. Nothing relaxes, so it's more than a desorption energy. It can't be measured."], "members": [{"member": "N replaced by 2 O: TiO₃ from atom 50, with 5 bonds to O and Ti", "r²SCAN": 17.26, "r²SCAN+rVV10": 17.65, "PBEsol": 17.48, "RPBE": 15.24}, {"member": "N replaced by O: TiO₃ from atom 40, with 14 bonds to N and Ti", "r²SCAN": 20.97, "r²SCAN+rVV10": 21.57, "PBEsol": 21.55, "RPBE": 17.98}, {"member": "added O: TiO₄ from atom 51, with 5 bonds to N and Ti", "r²SCAN": 22.12, "r²SCAN+rVV10": 22.55, "PBEsol": 22.3, "RPBE": 19.7}], "agreement": {"margin": 0.1, "all methods": {"on_each_member's_sign": {"agree": 3, "disagree": 0}, "on_each_pair's_order": {"agree": 3, "disagree": 0}}, "r²SCAN+rVV10 against r²SCAN": {"on_each_member's_sign": {"agree": 3, "disagree": 0}, "on_each_pair's_order": {"agree": 3, "disagree": 0}, "mean_difference": 0.473, "mean_absolute_difference_as_percent_of_the_mean_size": 2.4, "mean_absolute_difference_in_changes_between_members_as_percent_of_their_mean_size": 4.3}, "PBEsol against r²SCAN": {"on_each_member's_sign": {"agree": 3, "disagree": 0}, "on_each_pair's_order": {"agree": 3, "disagree": 0}, "mean_difference": 0.327, "mean_absolute_difference_as_percent_of_the_mean_size": 1.6, "mean_absolute_difference_in_changes_between_members_as_percent_of_their_mean_size": 8.2}, "RPBE against r²SCAN": {"on_each_member's_sign": {"agree": 3, "disagree": 0}, "on_each_pair's_order": {"agree": 3, "disagree": 0}, "mean_difference": -2.48, "mean_absolute_difference_as_percent_of_the_mean_size": 12.3, "mean_absolute_difference_in_changes_between_members_as_percent_of_their_mean_size": 20.0}}}]}